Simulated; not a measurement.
{"formula": "Sr8As3PBr4", "space_group": "R-3m", "property": "orbital make-up of the electronic states", "method": {"name": "r²SCAN+rVV10, with Löwdin's projections of the states", "program": "our DFT code", "known_error": "In our tests on 61 crystals, our DFT code and VASP agreed within 0.05 eV on a centre and 1 point on a share nine times in ten, but another choice of orbitals often changes a share by 10 to 60% of itself, and typically moves a centre by 0.1 eV, or by 0.3 for an early metal's d and 0.7 for a metal's p."}, "notes": ["Our DFT code projects the states on free atoms' orbitals, made orthogonal by Löwdin's method, and our own script averages over energy, so counts and shares are approximate.", "A shell's centre is the mean energy of the middle 80% of its filled states, over all its element's atoms, and its marks are the means around their 10% and 90% points. Its count includes its share of the bonds, so a formally empty shell has one too.", "Energies are from the valence-band top, and states are counted down to −17 eV. A shell may have gaps between its marks, so its centre is a mean and needn't be a level. Weight in a distant band can pull a mark far out, and the centre too.", "The shares of the highest filled and the lowest empty state are means over any states that are degenerate with them. Those within 0.3 eV can differ, since a flatter band nearby can outweigh that state.", "The rest of the states lies in shells that aren't named, such as most elements' outer s, or in no orbital, as between the atoms. Most metals' empty p shells aren't projected on, so their neighbours' counts and shares take in part of that weight.", "The empty d shell of Sr is projected on for the shares, and not for the counts.", "The d shell of Sr is wide enough to take in part of the neighbours' states, so its weight in the filled states can be too high.", "These states are calculated without spin–orbit coupling, which would split Br 4p.", "The remaining notes are on the crystal's structure and ground state.", "The gap in r²SCAN+rVV10 is typically 20 to 30% too narrow, by our tests."], "values": {"filled_shells": {"As 4s": {"electrons_per_atom": 1.8, "centre_eV": -8.73, "lower_mark_eV": -8.9, "upper_mark_eV": -8.6}, "As 4p": {"electrons_per_atom": 5.0, "centre_eV": -0.62, "lower_mark_eV": -1.3, "upper_mark_eV": -0.1}, "P 3p": {"electrons_per_atom": 5.0, "centre_eV": -0.7, "lower_mark_eV": -1.3, "upper_mark_eV": -0.2}, "Br 4p": {"electrons_per_atom": 5.7, "centre_eV": -4.52, "lower_mark_eV": -4.9, "upper_mark_eV": -4.2}}, "shares_within_0.3_eV_of_the_valence_band_top_percent": {"As 4p": 55, "Sr 4d": 27, "P 3p": 15, "Br 4p": 1, "the rest": 2}, "shares_within_0.3_eV_of_the_conduction_band_bottom_percent": {"Sr 4d": 91, "As 4p": 1, "Br 4p": 1, "the rest": 6}, "shares_of_the_highest_filled_state_percent": {"As 4p": 65, "Sr 4d": 26, "P 3p": 5, "Br 4p": 3, "the rest": 1}, "shares_of_the_lowest_empty_state_percent": {"Sr 4d": 96, "the rest": 4}}, "structure": {"cell": {"a": 9.018, "c": 21.968}, "sites": [["Sr", "6c", 0, 0, 0.2383], ["Sr", "18h", 0.165, 0.835, 0.5711], ["As", "9d", 0.5, 0, 0.5], ["P", "3b", 0, 0, 0.5], ["Br", "3a", 0, 0, 0], ["Br", "9e", 0.5, 0, 0]], "relaxed_in": "r²SCAN+rVV10", "starting_structure": "a calculated one from the Alexandria database"}, "ground_state": {"method": "r²SCAN+rVV10", "program": "our DFT code", "energy_above_hull_meV_per_atom": 1, "magnetic_order": "none"}, "run_times": {"this_property": ["Our DFT code, r²SCAN+rVV10 single point with density of states, 2 runs (16 atoms, 4×4×4 k-mesh, 8×8×8 k-mesh for the density of states): 42 to 45 s each on 16 vCPUs (Intel Xeon).", "Of these, the runs added for the analysis of the shells (methods run: r²SCAN+rVV10) used 11 vCPU-minutes.", "Of these, the runs added for the analysis of the band edges (methods run: r²SCAN+rVV10) used 12 vCPU-minutes.", "A calculation may also rest on runs that weren't added for it."]}}